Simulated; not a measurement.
{"formula": "Ti2CoIr2AgAl2", "space_group": "P-4m2", "property": "altermagnetism and spin splitting", "method": {"name": "r²SCAN", "program": "dft", "known_error": "Its classing of a given order agreed with a second analysis for all 137 antiferromagnets in our tests, so it is as sure as the calculated order and structure."}, "notes": ["In the calculated order, spins are opposed in all of the Co–Co pairs at 4.30 Å and in none at 6.09 Å. The real crystal's pattern can be another.", "The values leave out spin–orbit coupling.", "The remaining notes are on the crystal's structure and ground state.", "r²SCAN puts the magnetic metals Cr, Fe and Co too low in energy beside many of their compounds, so one that has been made can seem unstable, most of all where that element is among its competing phases.", "r²SCAN can give a metal moments that are too large, or that the real one lacks, and can choose the wrong order."], "structure": {"cell": {"a": 4.305, "c": 6.201}, "sites": [["Ti", "2g", 0, 0.5, 0.237], ["Co", "1a", 0, 0, 0], ["Ir", "1b", 0.5, 0.5, 0], ["Ir", "1d", 0, 0, 0.5], ["Ag", "1c", 0.5, 0.5, 0.5], ["Al", "2g", 0, 0.5, 0.7592]], "relaxed_in": "r²SCAN", "starting_structure": "a calculated one from the Open Quantum Materials Database"}, "values": {"is_altermagnet": false, "largest_spin_moment_within_a_sphere_μB": 1.63}, "ground_state": {"method": "r²SCAN", "program": "dft", "energy_above_hull_meV_per_atom": 100, "magnetic_order": "antiferromagnetic"}, "notes_on_the_results": {"notes": ["It isn't an altermagnet, since a translation takes one spin's atoms to the other's, which makes the two spins' bands the same at every k-point. None of the orders that were searched is one."]}}